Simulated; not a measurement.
{"formula": "Cs2AgVS4", "space_group": "Fddd", "property": "relaxed structure and ground state", "method": {"name": "LDA", "program": "dft", "in_general": "The crystal is relaxed with density functional theory in a plane-wave PAW code, using LDA, the local density approximation, with spin. DFT starts from a learned potential's guess (PET-MAD or PET-OMat) where that lies near the starting structure, and from the starting structure too where the guess goes far. A few collinear magnetic orders are tried wherever a moment survives, and the relaxation keeps the starting symmetry unless such an order lowers it. All this is at 0 K, for perfectly ordered crystals, without zero-point energy, spin–orbit coupling, a Hubbard U or long-range dispersion forces.", "caveats": ["Its PAW files were made for PBE, and in tests two programs' LDA formation energies typically differed by 0.01 eV per atom, and by 0.02 in oxides."]}, "structure": {"origin_choice": 2, "cell": {"a": 5.631, "b": 13.669, "c": 23.246}, "sites": [["Cs", "16g", 0.125, 0.125, 0.4443], ["Ag", "8a", 0.125, 0.125, 0.125], ["V", "8b", 0.125, 0.125, 0.625], ["S", "32h", 0.0837, 0.281, 0.9295]], "relaxed_in": "LDA", "starting_structure": "a measured one from the Crystallography Open Database", "before_relaxation": {"space_group": "Fddd", "origin_choice": 2, "cell": {"a": 5.846, "b": 13.943, "c": 24.241}, "sites": [["Cs", "16g", 0.125, 0.125, 0.446], ["Ag", "8a", 0.125, 0.125, 0.125], ["V", "8b", 0.125, 0.125, 0.625], ["S", "32h", 0.0788, 0.2821, 0.9278]]}}, "values": {"volume_Å3_per_atom": 27.96, "density_g_per_cm3": 4.1, "formation_energy_eV_per_atom": -1.033, "band_gap_eV": 1.36, "least_direct_gap_eV": 1.57, "magnetic_order": "none"}, "measured": ["Measured at an unlisted temperature: a = 5.846 Å, b = 13.943 Å and c = 24.241 Å (Tillinski et al., Zeitschrift für anorganische und allgemeine Chemie, 1998; COD 1509287). The relaxed volume is 9.4% smaller. In the measured cell, the relaxed fractional coordinates put every atom within 0.06 Å of its measured place."], "notes_on_the_results": {"notes": ["Relaxed Cs₂AgVS₄: space group Fddd, 16 atoms in the primitive cell, 27.96 Å³ per atom, 4.10 g/cm³", "Neighbours: Cs has 8 S at 3.37 to 3.74 Å. Ag has 4 S at 2.44 Å and 2 V at 2.82 Å [AgS₄ tetrahedron, angles 95 to 117°]. V has 4 S at 2.15 Å and 2 Ag at 2.82 Å [VS₄ tetrahedron, angles 107 to 114°]. S has 1 V at 2.15 Å, 1 Ag at 2.44 Å (V–S–Ag 75°) and 4 Cs at 3.37 to 3.74 Å.", "Formation energy: −1.033 eV per atom, from bcc Cs (space group Im-3m), fcc Ag (space group Fm-3m), bcc V (space group Im-3m) and orthorhombic S₈ (space group Fddd).", "Magnetism: no moments survive from a start with parallel spins.", "Band gap (LDA): 1.36 eV, indirect, from a point near k = (0.51, 0, 0.1) to Γ. The least direct gap is 1.57 eV, at a point near k = (0.5, 0, 0). Here k is in the reciprocal axes of the conventional cell."]}, "run_times": {"this_calculation": ["LDA single point, 2 runs (16 atoms): 11 s (20 k-points, spin-polarised) and 17 s (120 k-points) on 4 vCPUs (AMD EPYC).", "LDA relaxation (16 atoms, 20 k-points, 6 steps): 26 s on 4 vCPUs (AMD EPYC).", "LDA single point with band energies (16 atoms, 20 k-points, bands at 64 k-points): 6 s on 16 vCPUs (AMD EPYC).", "LDA single point with band energies, 2 runs (16 atoms, 20 k-points): 9 s (bands at 21 k-points) and 19 s (bands at 27 k-points) on 4 vCPUs (AMD EPYC).", "Together these used 7.1 vCPU-minutes."]}}